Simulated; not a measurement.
{"formula": "LuAlO3", "space_group": "I4/mcm", "property": "refractive index and optical absorption", "method": {"name": "r²SCAN by independent particles, moved to HSE06's gap, without excitons, local fields, phonons or spin–orbit coupling", "program": "dft", "known_error": "In our tests on 54 crystals with direct gaps over 1.2 eV, it missed the refractive index measured below the gap by 3% on average, while Abbe numbers were about a quarter too high, and absorption near the edge was often only half the measured."}, "notes": ["r²SCAN puts lutetium's filled 4f level too high, so it may form the valence top here or mix into it, where a real crystal's doesn't.", "The remaining notes are on the crystal's structure and ground state.", "The gap in r²SCAN is typically 20 to 30% too narrow, by our tests."], "caution": "The crystal's structure or ground state is in some doubt; see the notes after the results.", "structure": {"cell": {"a": 5.162, "c": 7.357}, "sites": [["Lu", "4b", 0, 0.5, 0.25], ["Al", "4c", 0, 0, 0], ["O", "4a", 0, 0, 0.25], ["O", "8h", 0.1855, 0.6855, 0]], "relaxed_in": "r²SCAN", "starting_structure": "a guess, made by putting other elements into another crystal's structure, and relaxing or resizing it with learned potentials"}, "values": {"refractive_index_at_long_wavelengths": 1.95, "electronic_permittivity": 3.81, "refractive_index_at_589_nm": 1.98, "refractive_index_at_589_nm_by_polarisation": {"across c": 1.95, "along c": 2.03}, "birefringence_at_long_wavelengths": 0.079, "birefringence_at_589_nm": 0.084, "abbe_number": 57, "onset_of_direct_absorption_at_1_per_μm_eV": 6.46, "onset_above_band_gap_eV": 0.78, "onset_of_direct_absorption_at_10_per_μm_eV": 7.07, "direct_absorption_at_589_nm_per_μm": 0, "efficiency_of_an_ideal_solar_cell_0.5_μm_thick_by_direct_absorption_percent": 0.0}, "measured": ["Measured on LuAlO3 (Pnma): refractive index 1.94 (298 K, Ce-activated).", "Measured on LuAlO3 (Pnma): refractive index 1.94 (single crystal, at 365 nm, Ce-activated)."], "ground_state": {"method": "r²SCAN", "program": "dft", "energy_above_hull_meV_per_atom": 100, "magnetic_order": "none"}, "notes_on_the_results": {"notes": ["Every transition is moved up by 1.13 eV, which makes the least direct gap 5.68 eV, as in HSE06. That is also its band gap.", "The transition across r²SCAN's least direct gap, at Γ, is forbidden or nearly so: its Kane energy 2|p|²/m is under 0.01 eV. The first transition at that point whose mean Kane energy is 1 eV or more lies 0.81 eV higher.", "Direct absorption that is under 1 per μm, but can still matter in a thick piece, begins at the least direct gap of 5.68 eV.", "Some polarisation reaches 1 per μm at 6.45 eV, and at 6.58 eV all of them do, a spread of 0.13 eV. By axis, it is first reached at 6.45 eV across c and 6.58 eV along c.", "Up to 13 eV, the mean ε₂, smoothed by 0.1 eV, has a peak of 6.8 at 10.0 eV.", "The onsets share the error of HSE06's gap. In our tests on crystals other than halides to which it gave 4 to 6 eV, HSE06 missed 14 measured band gaps by 0.4 eV on average, nearly always too narrow, and 28 edges of absorption by as much, either way.", "The remaining notes are on the crystal's structure and ground state.", "Another structure of this formula, one from the Materials Project in space group Pnma, lies 92 meV per atom below the crystal."]}, "run_times": {"this_property": ["HSE06 single point with band energies (10 atoms, 75 k-points, bands at 4 k-points): 14 s on 16 vCPUs (AMD EPYC).", "r²SCAN single point with independent-particle optics, 2 runs (10 atoms, 200 k-points): 10 s (1 k-point for the optics, 27 empty bands) and 2.9 min (35 empty bands, k·p interpolation between the k-points) on 4 vCPUs (AMD EPYC).", "Together these used 16 vCPU-minutes."]}}